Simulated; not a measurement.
{"material": "P6₃/mmc Ru(0001) on Im-3m Fe(111)", "family": "joints between two conductors", "design": {"substrate": "Fe", "film": "Ru", "fit": 1}, "method": "One abrupt interface between two stoichiometric slabs in vacuum, at 0 K, with the film strained to the substrate. Indices are on the axes of each space group's standard setting. Each crystal was relaxed beforehand in r²SCAN+rVV10 in VASP. The learned potential PET-MAD ranked its faces and endings, and with D3 chose the arrangement, and but for magnetic metals and some other magnets set the film's thinning and inner displacements and each slab's far face, which DFT holds as they are. r²SCAN+rVV10 in our DFT code (PAW, 480 eV, dipole correction) relaxed up to 6 Å on each side of the interface, and the same atoms of each slab alone, for up to three pairs of endings. The values are those of the pair with the highest work of separation less the cost of its two cuts, which is the potential's less what the bare slabs gain in DFT.", "check_against_measurements": {"summary": "The works were compared with published values for 30 pairs. The 6 pairs of solid elements, whose values rest on estimated surface energies, were 0.27 J/m² off (root mean square), but the 24 of a metal on a carbide, nitride or boride, mostly measured as liquid drops and then raised by 28% (the median by which the solid metals' calculated surface energies exceed their liquids' measured surface tensions), were 1.3 J/m² too high on average, and their differences hardly beat predicting none (1.15 against 1.26 J/m²). The work functions of 41 faces, nearly all of elements, were 0.31 eV off, and 0.11 eV too low on average. Works between other compounds, and the distance, are unchecked. About a fifth of the library was added after this comparison: most of its magnets, ordered alloys and semimetals, every crystal of over 24 atoms, and those with Pr, Nd or a noble gas.", "properties": {"work of separation": {"bar": "missed, with an error in a change of 1.18 J/m², against a bar of 0.45 and 1.44 for predicting no change", "least_change_taken_as_resolved": "1.45 J/m²"}, "contact potential": {"bar": "missed, with an error in a change of 0.41 eV, against a bar of 0.30 and 0.82 for predicting no change", "least_change_taken_as_resolved": "0.45 eV"}}}, "warnings": ["Nothing tests how far the two crystals would react in time, or whether this interface could be grown. Other faces, endings or oxygen contents can give very different values."], "caution": "Some of these results are doubtful; see the notes after them.", "substrate": {"formula": "Fe", "space_group": "Im-3m", "lattice_lengths_A": [2.855, 2.855, 2.855], "face": "(111)", "cells_in_the_ending": 1, "outer_planes_before_relaxing": "Fe, Fe at 0.8 Å, Fe at 1.6 Å, Fe at 2.5 Å", "bare_work_function_eV": 3.84}, "film": {"formula": "Ru", "space_group": "P6_3/mmc", "lattice_lengths_A": [2.699, 2.699, 4.267], "face": "(0001)", "cells_in_the_ending": 1, "outer_planes_before_relaxing": "Ru, Ru at 2.1 Å", "note": "The lattice lengths are the unstrained crystal's, and the bare levels the strained film's.", "bare_work_function_eV": 5.21}, "fit": "7 cells of Ru(0001) on 3 of Fe(111), with [1-540] along [1-21], in 42.4 Å² and 84 atoms; the film is strained by −2.1% and −2.1% in the plane and +1.1% along its normal", "values": {"work_of_separation_J_per_m2": 4.4, "shortest_distance_across_A": 2.35, "contact_potential_eV": 1.37}, "standard_errors": {}, "definitions": {"work_of_separation_J_per_m2": "The energy to part the interface into two relaxed slabs, with the film still strained.", "shortest_distance_across_A": "The shortest distance between an atom of the substrate and one of the film.", "contact_potential_eV": "The film's work function less the substrate's, on the bare faces that join."}, "search": ["the learned potential PET-MAD, with D3's dispersion, relaxed 32 placings, and has a work of separation of 5.53 J/m² for this one", "Ru ends, before relaxing and in one cell of its face, in Ru, Ru at 2.1 Å", "the potential has no spin, and was given Cr in place of Fe", "in the search, ferromagnetic Fe kept its bulk's structure throughout"], "other_endings": [], "bonding": "shortest distance across 2.35 Å (Ru–Fe, the film's atom first); contacts within 1.17 times their covalent radii and 0.7 Å of both atoms' shortest: Ru–Fe 51.9 per nm² at 2.35–2.98 Å", "structure": {"cell_A": [[0.0, 6.993, 0.0], [-6.056, -3.497, 0.0], [0.0, 0.0, 38.4]], "symbols": "Fe Fe Fe Fe Fe Fe Fe Fe Fe Fe Fe Fe Fe Fe Fe Fe Fe Fe Fe Fe Fe Fe Fe Fe Fe Fe Fe Fe Fe Fe Fe Fe Fe Fe Fe Fe Fe Fe Fe Fe Fe Fe Ru Ru Ru Ru Ru Ru Ru Ru Ru Ru Ru Ru Ru Ru Ru Ru Ru Ru Ru Ru Ru Ru Ru Ru Ru Ru Ru Ru Ru Ru Ru Ru Ru Ru Ru Ru Ru Ru Ru Ru Ru Ru", "substrate_atoms": 42, "positions_from_the_learned_potential_A": [[-4.04, 2.33, 7.57], [-4.04, 0.0, 8.4], [-2.02, 1.17, 9.22], [-4.04, 2.33, 10.04], [-4.04, -0.0, 10.87], [-2.02, 1.17, 11.69], [-4.04, 2.33, 12.52], [-4.04, -0.0, 13.34], [-2.02, 1.17, 14.16], [-4.04, 2.33, 14.99], [-4.04, -0.0, 15.81], [-2.02, 1.17, 16.64], [-4.04, 2.33, 17.46], [-4.04, -0.0, 18.29], [-0.0, 2.33, 7.57], [-0.0, 0.0, 8.4], [-4.04, 4.66, 9.22], [-0.0, 2.33, 10.04], [0.0, 0.0, 10.87], [-4.04, 4.66, 11.69], [-0.0, 2.33, 12.52], [-0.0, 0.0, 13.34], [-4.04, 4.66, 14.16], [-6.06, -1.17, 14.99], [-0.0, 0.0, 15.81], [-4.04, 4.66, 16.64], [-0.0, 2.33, 17.46], [0.0, 0.0, 18.29], [-2.02, -1.17, 7.57], [-2.02, 3.5, 8.4], [-6.06, 1.17, 9.22], [-2.02, 5.83, 10.04], [-2.02, 3.5, 10.87], [-6.06, 1.17, 11.69], [-2.02, 5.83, 12.52], [-2.02, 3.5, 13.34], [-0.0, 4.66, 14.16], [-2.02, 5.83, 14.99], [-2.02, 3.5, 15.81], [0.0, 4.66, 16.64], [-2.02, 5.83, 17.46], [-2.02, 3.5, 18.29], [-5.2, -1.32, 30.83], [-0.59, 1.68, 28.75], [-5.2, -1.32, 26.58], [-0.59, 1.68, 24.43], [-5.21, -1.37, 22.27], [-0.6, 1.71, 20.03], [-0.87, 0.18, 30.83], [-2.32, -0.32, 28.75], [-0.88, 0.18, 26.58], [-2.31, -0.32, 24.43], [-0.88, 0.2, 22.28], [-2.28, -0.34, 20.03], [-4.34, 3.17, 30.83], [-5.78, 2.68, 28.75], [-4.34, 3.18, 26.58], [-5.77, 2.7, 24.44], [-4.29, 3.19, 22.29], [-5.73, 2.64, 20.29], [-2.6, 5.17, 30.83], [-4.05, -2.32, 28.75], [-2.61, 5.17, 26.58], [-4.05, -2.32, 24.44], [-2.65, 5.2, 22.28], [-4.04, -2.33, 19.26], [-0.01, 4.67, 30.83], [-1.45, 4.18, 28.75], [-0.01, 4.67, 26.58], [-1.48, 4.18, 24.44], [-0.01, 4.67, 22.41], [-1.44, 4.24, 20.28], [-3.47, 0.68, 30.83], [-4.91, 0.18, 28.75], [-3.47, 0.68, 26.58], [-4.9, 0.16, 24.44], [-3.46, 0.67, 22.28], [-4.98, 0.16, 20.27], [-1.74, 2.68, 30.83], [-3.18, 2.18, 28.75], [-1.74, 2.68, 26.58], [-3.19, 2.17, 24.43], [-1.76, 2.67, 22.28], [-3.21, 2.14, 20.02]], "relaxed_positions_A": [[-4.04, 2.33, 7.57], [-4.04, 0.0, 8.4], [-2.02, 1.17, 9.22], [-4.04, 2.33, 10.04], [-4.04, 0.0, 10.87], [-2.02, 1.17, 11.69], [-4.04, 2.33, 12.52], [-4.04, -0.0, 13.32], [-2.02, 1.17, 14.15], [-4.04, 2.33, 15.01], [-4.05, -0.0, 15.76], [-2.02, 1.17, 16.66], [-4.19, 2.41, 17.57], [-3.77, 0.17, 18.09], [0.0, 2.33, 7.57], [0.0, 0.0, 8.4], [-4.04, 4.66, 9.22], [0.0, 2.33, 10.04], [0.0, 0.0, 10.87], [-4.04, 4.66, 11.69], [0.0, 2.33, 12.52], [0.0, -0.0, 13.32], [-4.04, 4.66, 14.17], [-6.06, -1.16, 15.01], [0.0, -0.0, 15.76], [-4.04, 4.66, 16.69], [0.14, 2.42, 17.57], [-0.29, 0.16, 18.09], [-2.02, -1.17, 7.57], [-2.02, 3.5, 8.4], [-6.06, 1.17, 9.22], [-2.02, 5.83, 10.04], [-2.02, 3.5, 10.87], [-6.06, 1.17, 11.69], [-2.02, 5.83, 12.52], [-2.02, 3.5, 13.32], [-0.0, 4.66, 14.16], [-2.02, 5.83, 15.01], [-2.02, 3.51, 15.76], [-0.0, 4.66, 16.73], [-2.02, 5.66, 17.57], [-2.02, 3.18, 18.09], [-5.2, -1.33, 30.73], [-0.58, 1.67, 28.65], [-5.2, -1.33, 26.48], [-0.59, 1.67, 24.32], [-5.2, -1.36, 22.17], [-0.58, 1.69, 20.05], [-0.87, 0.17, 30.73], [-2.31, -0.33, 28.65], [-0.87, 0.17, 26.48], [-2.31, -0.33, 24.32], [-0.86, 0.17, 22.17], [-2.3, -0.34, 20.05], [-4.33, 3.16, 30.73], [-5.77, 2.67, 28.65], [-4.33, 3.16, 26.48], [-5.77, 2.67, 24.32], [-4.31, 3.19, 22.17], [-5.72, 2.63, 20.11], [-2.6, 5.16, 30.73], [-4.04, -2.33, 28.65], [-2.6, 5.16, 26.48], [-4.05, -2.33, 24.31], [-2.63, 5.17, 22.17], [-4.05, -2.33, 19.4], [-0.01, 4.66, 30.73], [-1.45, 4.16, 28.65], [-0.01, 4.66, 26.48], [-1.46, 4.17, 24.32], [-0.01, 4.66, 22.23], [-1.44, 4.23, 20.12], [-3.47, 0.67, 30.73], [-4.91, 0.17, 28.65], [-3.47, 0.67, 26.48], [-4.91, 0.16, 24.32], [-3.47, 0.66, 22.17], [-4.97, 0.15, 20.12], [-1.74, 2.66, 30.73], [-3.18, 2.17, 28.65], [-1.74, 2.67, 26.48], [-3.18, 2.16, 24.32], [-1.74, 2.67, 22.17], [-3.2, 2.16, 20.05]], "largest_force_eV_per_A": 0.121}, "notes_on_the_results": {"warnings": ["Relaxation hadn't settled in the joined cell (0.12 eV/Å)."]}, "run_times": ["structure search with the learned potential PET-MAD and D3 (84 atoms): 129 s on 16 vCPUs (AMD EPYC).", "r²SCAN+rVV10 relaxation of a slab in our DFT code, 5 runs (42 to 84 atoms): 77 to 9,322 s each on 16 vCPUs (AMD EPYC, Intel Xeon).", "r²SCAN+rVV10 single point of a slab in our DFT code (84 atoms): 713 s on 60 vCPUs (Intel Xeon).", "r²SCAN+rVV10 single point of a slab in our DFT code, 2 runs (42 atoms): 82 to 482 s each on 16 vCPUs (AMD EPYC, Intel Xeon)."]}